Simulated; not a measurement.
{"formula": "KClO4", "space_group": "Pnma", "property": "the electronic and static permittivities, Born charges and optical vibrations at Γ", "method": {"name": "the dielectric response, starting from the crystal as relaxed in HSE06+D3", "program": "our DFT code", "run_in": "HSE06+D3", "as_run": ["Our DFT code calculated the response to a field and the vibrations at Γ by perturbation theory in HSE06+D3, for the relaxed crystal. The force constants come from a coarser k-mesh than usual, and are corrected by the change that r²SCAN shows between the two."], "by_quantity": ["birefringence: HSE06+D3, of the electrons alone, at long wavelengths; in size", "refractive index: HSE06+D3, of the electrons alone, at long wavelengths"], "in_general": "Perturbation theory gives the electronic permittivity and, except in most magnets, the Born charges. Where it can't take the ground state's functional, another stands in. Harmonic vibrations give the ions' part. Against measurements, r²SCAN's electronic permittivity was typically 5% off (HSE06's 2%), at worst 31% high or 66% low, and the top frequency 3%. Across 120 crystals, r²SCAN's static permittivity was typically 4% off below 20, and 21% above. Our DFT code gives the electrons' response and force constants. A repeat uses VASP. Our own scripts take slopes where runs give only forces or Berry phases, impose symmetry and sum rules, find the modes, and apply Gonze and Lee's formulas."}, "notes": ["Our DFT code calculated the response to a field and the vibrations at Γ by perturbation theory in HSE06+D3, for the relaxed crystal. The force constants come from a coarser k-mesh than usual, and are corrected by the change that r²SCAN shows between the two."], "values": {"electronic_permittivity": 2.15, "static_permittivity": 5.6, "refractive_index": 1.467, "birefringence": 0.003, "lowest_optical_vibration_at_Γ_in_cm⁻¹": 53, "highest_vibration_at_Γ_without_the_longitudinal_shift_in_cm⁻¹": 1241, "highest_vibration_at_Γ_with_the_longitudinal_shift_in_cm⁻¹": 1252}, "structure": {"cell": {"a": 8.711, "b": 5.642, "c": 7.195}, "sites": [["K", "4c", 0.18, 0.25, 0.1608], ["Cl", "4c", 0.0697, 0.25, 0.6869], ["O", "4c", 0.1948, 0.25, 0.5571], ["O", "4c", 0.4262, 0.25, 0.9089], ["O", "8d", 0.0804, 0.0426, 0.8033]], "relaxed_in": "HSE06+D3", "starting_structure": "a measured one from the Crystallography Open Database"}, "notes_on_the_results": {"notes": ["Electronic permittivity ε∞, with the ions held: 2.15 along a, 2.16 along b and 2.15 along c, with a mean of 2.15. Well below the gap and above the vibrations, the mean gives a refractive index of 1.467, and the birefringence is 0.003.", "Born charges in e, as means over directions: K +1.25, Cl +3.31, O1 −1.12 (principal values −1.80, −0.79 and −0.77), O2 −1.11 (principal values −1.89, −0.74 and −0.70), O3 −1.17 (principal values −1.91, −0.81 and −0.78).", "Static permittivity, with the ions free and the cell held: 4.89 along a, 6.74 along b and 5.08 along c, with a mean of 5.57. Of the 3.42 that the ions add to the mean, 0.97 comes from the vibration at 64 cm⁻¹ (kinetic energy 71% O and 26% K), 0.40 from that at 150 cm⁻¹ (58% K and 34% O) and 0.34 from that at 87 cm⁻¹ (70% O, 19% K and 12% Cl). The polar vibrations' mean frequency, weighted by what each adds and taken over inverse squares, is 88 cm⁻¹.", "Optical vibrations at Γ, without the longitudinal shift, run from 53 to 1241 cm⁻¹, and number 69. The lowest one's kinetic energy is 69% O and 21% Cl, and the highest one's 56% O and 44% Cl. With the field that a long polar wave brings, the highest frequency in any direction is 1252 cm⁻¹."]}, "run_times": {"this_calculation": ["Our DFT code, HSE06+D3 DFPT Γ-point phonons with their ground state (24 atoms, 12 k-points): 4.9 min on 16 vCPUs (AMD EPYC).", "Our DFT code, r²SCAN DFPT Γ-point phonons with their ground state, 2 runs (24 atoms): 28 s (12 k-points) and 35 s (24 k-points) on 16 vCPUs.", "Our DFT code, HSE06 single point (24 atoms, 8 k-points): 11 s on 16 vCPUs (Intel Xeon).", "Our DFT code, HSE06 DFPT permittivity and Born charges with their ground state (24 atoms, 8 k-points): 3.7 min on 16 vCPUs (AMD EPYC).", "Together these used 2.6 vCPU-hours."]}}